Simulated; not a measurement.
{"material": "amorphous SiO₂/largely crystalline HfO₂ with an oxide layer of 75% Be and 25% Ga", "family": "dipole layers between amorphous silica and largely crystalline hafnia", "design": {"dopant": "Ga", "codopant": "Be", "share": 75}, "added_cations_1e14_per_cm2": {"Be": 5.44, "Ga": 1.81}, "method": "Learned potentials made this structure. NEP89 quenched the two films, and PET-MAD relaxed them, and then, with every mass set to 25 u, melted the middle of the stack at 5000 K, held it at 3200 K for 4.5 ps, cooled it to 1400 K in 9 ps and then to 100 K, and relaxed it. r²SCAN at 500 eV (PAW, Γ point, dipole correction) then relaxed it for up to 12 steps, towards 0.12 eV/Å. Atoms tagged 0 stayed where the potentials put them, and those tagged 2 moved as one body. The undoped stacks' and crystalline oxides' values were calculated beforehand in the DFT code, with the same PAW files. A threshold shift is the vacuum step of a blank, which is the same stack with a layer of HfO₂, less this stack's.", "check_against_measurements": "This method missed its check: for six elements, differences between mean shifts were 0.32 V off, where 0.25 was allowed and predicting no change gives 0.44. That supports a large change's direction, and not its size. The other quantities are unchecked. No measured shift was compared for Be. No measured shift was compared for Ga.", "limits": "There is no silicon channel, gate metal or fixed charge, and the layer was put at the interface by hand. The potentials have no explicit long-range electrostatics. PET-MAD's energies favour large dipoles more than r²SCAN's do, so it probably exaggerates differences between layers. The slab's free faces can set its gap. The melt's height is fixed by an assumed volume for each oxide, which the added thickness mostly repeats.", "note": "This is one small glass. Its step scatters from glass to glass by 0.6 to 1.2 V, depending on the layer, so only the mean of many is a prediction. A state's shares are as the DFT code divides it among the atoms, and another division would give other shares.", "zero_of_the_shifts": "The blank only adds HfO₂ to HfO₂, which should shift nothing, yet its vacuum step lies 0.26 ± 0.05 V from that of the stack with no layer, for an unknown cause. So the zero of these shifts is unsure by about that much, and those from the blank were mostly more negative than the measured ones.", "threshold_shift_of_all_cells_V": {"mean": 0.144, "standard_error": 0.078, "cells": 127, "mean_from_the_stack_with_no_layer": 0.412}, "r2SCAN": {"vacuum_step_hafnia_less_silica_eV": -1.526, "slab_gap_eV": 3.211, "highest_filled_state_shares": {"O": 0.9, "Si": 0.0, "Hf": 0.0, "Be": 0.09, "Ga": 0.0}, "lowest_empty_state_shares": {"O": 0.44, "Si": 0.0, "Hf": 0.55, "Be": 0.0, "Ga": 0.01}, "threshold_shift_V": -0.058, "largest_force_left_eV_per_angstrom": 0.08, "dopants": {"Be": {"effective_coordination_number": 2.76, "oxygen_bond_angstrom": 1.548, "share_of_its_oxygens_on_Si": 0.44, "share_of_its_oxygens_on_Hf": 0.69}, "Ga": {"effective_coordination_number": 4.33, "oxygen_bond_angstrom": 1.879, "share_of_its_oxygens_on_Si": 0.22, "share_of_its_oxygens_on_Hf": 1.0}}, "Si_O_Si_bridges": 41, "oxygens_on_one_Si": 14, "O_O_bonds": 0}, "structure_from_the_learned_potentials": {"cell_angstrom": [10.5, 10.5, 28.0], "elements": "O O Si O O O O Si O O O Si O O O Si O Si Si O O O O O O O Si O Si Si O O O Si O O Si O Si O Si O O O O Si O O Si O Si O O O O Si O O Si O O Si Si O O Si Si O Si Si O O O Hf O Hf O Hf Hf Hf Hf Hf O O O O O Hf O O O O O O O Hf O Hf O Hf O Hf O O Hf O Hf O Hf O O O Hf O O O O Hf O O O O O Hf O Hf Hf O O O Hf O Hf O O O O Hf O Hf O O O O O Be O O O Be Be Ga O O O Be O Be Ga O Be", "tags": "01110110011110011111010011011001010100000110011000001100011110110000110111122212122222121112121122212221112212111122212212121121121111112222212111111111111111111", "positions_angstrom": [[8.967, 6.445, 8.344], [0.024, 0.542, 13.472], [1.654, 3.487, 11.969], [6.073, 7.348, 12.335], [9.405, 0.626, 8.23], [0.041, 8.7, 15.265], [9.241, 5.017, 10.534], [9.169, 3.607, 6.475], [5.308, 5.463, 5.516], [2.664, 4.515, 12.684], [6.37, 9.599, 14.352], [9.385, 7.994, 14.341], [3.668, 8.261, 12.109], [7.286, 8.563, 8.108], [1.901, 3.538, 7.757], [0.915, 0.624, 12.157], [9.692, 8.79, 9.311], [2.069, 4.386, 9.105], [9.618, 10.38, 9.663], [2.756, 9.377, 9.8], [4.008, 9.13, 7.596], [3.639, 4.751, 9.33], [6.119, 5.39, 7.949], [0.86, 5.498, 9.017], [5.765, 9.362, 10.518], [8.32, 0.082, 10.576], [3.455, 10.267, 8.592], [8.701, 2.6, 11.187], [2.393, 8.647, 11.197], [6.698, 5.622, 6.397], [3.082, 10.198, 5.435], [0.312, 0.44, 10.641], [2.336, 0.606, 7.768], [7.814, 10.277, 13.963], [7.866, 4.524, 6.05], [1.835, 1.94, 12.35], [9.377, 0.523, 6.603], [7.292, 7.122, 6.041], [1.704, 3.716, 6.154], [3.676, 7.601, 5.301], [1.979, 0.696, 6.173], [1.948, 9.861, 12.269], [8.374, 4.285, 13.231], [3.804, 6.419, 7.481], [4.608, 0.813, 9.115], [2.629, 4.949, 14.28], [6.292, 1.599, 10.742], [8.884, 2.026, 6.151], [8.414, 7.812, 9.018], [9.402, 3.874, 8.06], [4.685, 5.792, 8.672], [0.396, 0.261, 6.026], [1.708, 3.478, 10.371], [2.289, 7.668, 17.134], [2.661, 4.949, 5.591], [9.754, 5.168, 8.965], [0.123, 4.007, 5.793], [0.157, 3.958, 12.43], [7.723, 1.342, 11.38], [7.587, 0.986, 12.94], [7.629, 7.472, 10.371], [7.172, 8.71, 6.474], [9.145, 4.008, 11.815], [4.287, 0.464, 11.926], [8.358, 9.813, 6.105], [4.127, 9.036, 5.98], [3.829, 6.07, 5.898], [2.122, 2.226, 5.597], [6.081, 7.782, 10.77], [5.2, 0.408, 10.626], [5.762, 9.239, 5.808], [1.249, 7.533, 11.205], [5.669, 3.876, 17.179], [3.673, 3.24, 17.085], [7.518, 4.394, 19.093], [3.854, 9.412, 21.164], [0.353, 5.531, 22.644], [2.102, 1.576, 22.268], [4.871, 7.83, 13.774], [7.35, 4.168, 21.174], [5.573, 0.342, 18.576], [2.103, 6.828, 22.272], [9.093, 5.578, 20.693], [7.355, 7.976, 22.699], [9.09, 0.328, 20.681], [0.352, 7.974, 22.695], [3.769, 9.755, 19.044], [0.352, 4.165, 21.17], [7.2, 9.628, 19.083], [1.436, 10.401, 16.744], [4.643, 1.755, 15.634], [5.605, 8.298, 20.884], [1.877, 2.464, 17.811], [2.101, 5.577, 20.689], [7.833, 3.361, 15.57], [0.498, 8.57, 17.27], [7.35, 2.723, 22.697], [7.352, 9.414, 21.164], [9.099, 3.052, 20.881], [7.127, 8.24, 16.79], [9.101, 8.298, 20.88], [0.351, 9.413, 21.166], [7.347, 0.281, 22.639], [0.217, 4.186, 18.971], [9.775, 4.317, 14.924], [0.44, 9.825, 19.012], [9.098, 1.577, 22.267], [5.6, 3.051, 20.883], [2.255, 0.542, 18.537], [5.604, 5.58, 20.691], [3.831, 4.381, 19.064], [7.16, 1.574, 17.907], [9.183, 5.553, 18.504], [4.083, 1.636, 18.313], [3.854, 0.278, 22.637], [2.104, 3.048, 20.878], [0.352, 2.721, 22.69], [8.827, 0.365, 18.538], [5.599, 0.328, 20.679], [3.853, 7.973, 22.695], [3.475, 6.378, 14.467], [2.102, 8.298, 20.88], [9.518, 5.179, 16.656], [5.604, 6.827, 22.277], [3.443, 3.722, 15.003], [5.743, 5.328, 18.591], [5.6, 1.574, 22.267], [8.221, 7.464, 15.339], [4.321, 6.768, 18.266], [0.344, 0.28, 22.637], [10.436, 0.758, 15.464], [8.482, 0.364, 15.316], [2.336, 6.065, 18.593], [5.439, 7.371, 15.734], [9.98, 6.848, 13.361], [2.764, 5.127, 16.921], [7.349, 5.531, 22.655], [9.101, 6.828, 22.276], [3.849, 2.72, 22.697], [3.852, 4.165, 21.171], [2.099, 0.326, 20.684], [5.657, 9.755, 16.887], [3.852, 5.53, 22.646], [0.302, 6.904, 18.54], [3.838, 9.563, 14.289], [0.418, 2.898, 18.052], [0.184, 2.642, 15.238], [5.089, 6.85, 9.844], [5.808, 3.34, 13.69], [3.521, 9.991, 12.79], [7.165, 3.572, 14.163], [3.767, 6.826, 16.381], [7.287, 6.727, 18.051], [8.696, 9.076, 13.334], [9.962, 1.711, 17.664], [0.29, 7.044, 12.174], [8.972, 9.224, 17.355], [7.015, 2.914, 16.837], [5.019, 0.037, 15.313], [1.119, 5.141, 14.735], [4.702, 2.883, 14.5]]}, "structure_after_r2SCAN": {"cell_angstrom": [10.5, 10.5, 28.0], "elements": "O O Si O O O O Si O O O Si O O O Si O Si Si O O O O O O O Si O Si Si O O O Si O O Si O Si O Si O O O O Si O O Si O Si O O O O Si O O Si O O Si Si O O Si Si O Si Si O O O Hf O Hf O Hf Hf Hf Hf Hf O O O O O Hf O O O O O O O Hf O Hf O Hf O Hf O O Hf O Hf O Hf O O O Hf O O O O Hf O O O O O Hf O Hf Hf O O O Hf O Hf O O O O Hf O Hf O O O O O Be O O O Be Be Ga O O O Be O Be Ga O Be", "tags": "01110110011110011111010011011001010100000110011000001100011110110000110111122212122222121112121122212221112212111122212212121121121111112222212111111111111111111", "positions_angstrom": [[8.967, 6.445, 8.344], [0.011, 0.599, 13.387], [1.629, 3.46, 11.922], [6.064, 7.302, 12.287], [9.405, 0.626, 8.23], [0.034, 8.642, 15.109], [9.282, 5.069, 10.538], [9.169, 3.607, 6.475], [5.308, 5.463, 5.516], [2.604, 4.557, 12.571], [6.347, 9.66, 14.152], [9.337, 7.996, 14.202], [3.657, 8.256, 12.05], [7.286, 8.563, 8.108], [1.901, 3.538, 7.757], [0.936, 0.634, 12.097], [9.691, 8.788, 9.318], [2.061, 4.384, 9.1], [9.62, 10.381, 9.651], [2.734, 9.375, 9.776], [4.008, 9.13, 7.596], [3.622, 4.77, 9.346], [6.119, 5.39, 7.949], [0.86, 5.498, 9.017], [5.782, 9.369, 10.515], [8.322, 0.094, 10.56], [3.455, 10.267, 8.592], [8.657, 2.649, 11.03], [2.368, 8.622, 11.155], [6.698, 5.622, 6.397], [3.082, 10.198, 5.435], [0.326, 0.463, 10.591], [2.336, 0.606, 7.768], [7.821, 10.316, 13.854], [7.866, 4.524, 6.05], [1.897, 1.923, 12.303], [9.377, 0.523, 6.603], [7.292, 7.122, 6.041], [1.704, 3.716, 6.154], [3.676, 7.601, 5.301], [1.979, 0.696, 6.173], [1.92, 9.836, 12.23], [8.315, 4.298, 13.124], [3.804, 6.419, 7.481], [4.608, 0.813, 9.115], [2.592, 4.983, 14.172], [6.272, 1.604, 10.725], [8.884, 2.026, 6.151], [8.414, 7.812, 9.018], [9.402, 3.874, 8.06], [4.685, 5.792, 8.672], [0.396, 0.261, 6.026], [1.649, 3.448, 10.328], [2.29, 7.679, 17.006], [2.661, 4.949, 5.591], [9.754, 5.168, 8.965], [0.123, 4.007, 5.793], [0.108, 3.837, 12.418], [7.722, 1.377, 11.316], [7.659, 1.09, 12.893], [7.634, 7.469, 10.366], [7.172, 8.71, 6.474], [9.12, 4.0, 11.749], [4.273, 0.45, 11.914], [8.358, 9.813, 6.105], [4.127, 9.036, 5.98], [3.829, 6.07, 5.898], [2.122, 2.226, 5.597], [6.084, 7.784, 10.74], [5.194, 0.405, 10.62], [5.762, 9.239, 5.808], [1.228, 7.51, 11.151], [5.656, 3.872, 17.012], [3.653, 3.24, 16.925], [7.512, 4.377, 18.913], [3.853, 9.403, 20.984], [0.351, 5.521, 22.464], [2.1, 1.566, 22.088], [4.875, 7.828, 13.697], [7.348, 4.159, 20.994], [5.562, 0.37, 18.403], [2.101, 6.818, 22.092], [9.091, 5.569, 20.512], [7.353, 7.966, 22.519], [9.089, 0.318, 20.501], [0.351, 7.964, 22.515], [3.767, 9.757, 18.865], [0.35, 4.155, 20.99], [7.184, 9.606, 18.891], [1.418, 10.404, 16.58], [4.581, 1.764, 15.479], [5.604, 8.288, 20.703], [1.868, 2.462, 17.653], [2.1, 5.568, 20.509], [7.825, 3.361, 15.453], [0.498, 8.558, 17.096], [7.348, 2.714, 22.517], [7.35, 9.404, 20.984], [9.097, 3.042, 20.7], [7.124, 8.276, 16.71], [9.1, 8.288, 20.7], [0.35, 9.404, 20.986], [7.345, 0.272, 22.458], [0.217, 4.193, 18.791], [9.745, 4.342, 14.772], [0.447, 9.81, 18.849], [9.096, 1.568, 22.086], [5.599, 3.042, 20.703], [2.249, 0.535, 18.372], [5.602, 5.57, 20.511], [3.828, 4.369, 18.894], [7.153, 1.587, 17.762], [9.164, 5.572, 18.334], [4.07, 1.644, 18.165], [3.852, 0.269, 22.457], [2.102, 3.039, 20.698], [0.351, 2.712, 22.51], [8.821, 0.359, 18.377], [5.598, 0.319, 20.499], [3.851, 7.963, 22.515], [3.48, 6.379, 14.369], [2.101, 8.289, 20.7], [9.487, 5.244, 16.481], [5.602, 6.818, 22.097], [3.372, 3.712, 14.849], [5.738, 5.32, 18.417], [5.598, 1.564, 22.087], [8.16, 7.53, 15.212], [4.313, 6.768, 18.142], [0.342, 0.271, 22.457], [10.427, 0.807, 15.367], [8.478, 0.353, 15.233], [2.303, 6.056, 18.431], [5.45, 7.387, 15.649], [9.866, 6.809, 13.229], [2.762, 5.138, 16.762], [7.347, 5.522, 22.474], [9.099, 6.819, 22.096], [3.847, 2.711, 22.517], [3.851, 4.155, 20.991], [2.098, 0.316, 20.504], [5.67, 9.798, 16.716], [3.85, 5.521, 22.466], [0.291, 6.905, 18.384], [3.802, 9.541, 14.233], [0.417, 2.914, 17.872], [0.171, 2.694, 15.173], [5.084, 6.879, 9.81], [5.769, 3.385, 13.589], [3.495, 9.954, 12.744], [7.124, 3.596, 14.068], [3.778, 6.862, 16.274], [7.29, 6.727, 17.926], [8.699, 9.121, 13.205], [9.962, 1.713, 17.549], [0.248, 6.995, 12.086], [8.992, 9.23, 17.209], [7.001, 2.926, 16.709], [5.017, 0.064, 15.149], [1.082, 5.201, 14.605], [4.649, 2.901, 14.358]]}, "run_times": ["melt and quench of 2 cells with the learned potential PET-MAD, 64 runs (161 atoms): 1,880 to 5,848 s each on 4 vCPUs (AMD EPYC, Intel Xeon).", "r²SCAN relaxation, 127 runs (161 atoms): 128 to 845 s each on 16 vCPUs (AMD EPYC, Intel Xeon).", "HSE06 single point, 4 runs (161 atoms): 317 to 617 s each on 16 vCPUs (AMD EPYC)."]}